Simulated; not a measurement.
{"formula": "AcPa2NpO8", "space_group": "I-4m2", "property": "refractive index and optical absorption", "method": {"name": "r²SCAN by independent particles, moved to HSE06's gap, without excitons, local fields, phonons or spin–orbit coupling", "program": "dft", "known_error": "We have no test on magnets, and in our tests on 54 other crystals with direct gaps over 1.2 eV, it missed the refractive index measured below the gap by 3% on average."}, "notes": ["Spin–orbit coupling, which is left out, splits a partly filled f shell, and may change the gap and this spectrum markedly.", "The onsets share the error of HSE06's gap. We have no test on such magnets, and in our tests on four magnetic dioxides of actinides HSE06 missed the measured gap by 0.3 eV on average.", "The remaining notes are on the crystal's structure and ground state.", "Few compounds of Pa have been made, so a missing competing phase is likelier than usual.", "A partly filled 5f shell has several states in r²SCAN, and a calculation can end in one that is up to 0.1 eV per atom above the lowest, with another gap and another ranking of the magnetic orders.", "The ground state's moments on neptunium are the spins alone, without the orbital moments that spin–orbit coupling brings. The real moments on neptunium, and their order, may be quite different, or they may vanish.", "r²SCAN puts the filled 5f levels of neptunium too high and the empty ones too low, so the real gap may be much wider than r²SCAN's, as it was by 1.5 to 2 eV in our tests of three dioxides.", "The ground state's two gaps alone don't show whether spin–orbit coupling has inverted the bands.", "r²SCAN can choose the wrong magnetic order, or give one to a crystal that really has none."], "caution": "Some of these results are doubtful; see the notes after them.", "structure": {"cell": {"a": 5.579, "c": 10.938}, "sites": [["Ac", "2a", 0, 0, 0], ["Pa", "2b", 0, 0, 0.5], ["Pa", "2c", 0, 0.5, 0.25], ["Np", "2d", 0, 0.5, 0.75], ["O", "16j", 0.2265, 0.2436, 0.3722]], "relaxed_in": "r²SCAN", "starting_structure": "a calculated one from the Alexandria database"}, "values": {"refractive_index_at_long_wavelengths": 2.62, "electronic_permittivity": 6.84, "refractive_index_at_589_nm": 1.73, "refractive_index_at_589_nm_by_polarisation": {"across c": 1.71, "along c": 1.81}, "birefringence_at_long_wavelengths": 0.128, "birefringence_at_589_nm": 0.171, "abbe_number": null, "onset_of_direct_absorption_at_1_per_μm_eV": 1.13, "onset_above_band_gap_eV": 0.02, "onset_of_direct_absorption_at_10_per_μm_eV": 1.39, "direct_absorption_at_589_nm_per_μm": 18, "efficiency_of_an_ideal_solar_cell_0.5_μm_thick_by_direct_absorption_percent": 31.1}, "ground_state": {"method": "r²SCAN", "program": "dft", "energy_above_hull_meV_per_atom": 38, "magnetic_order": "antiferromagnetic"}, "notes_on_the_results": {"notes": ["Every transition is moved up by 0.89 eV, which makes the least direct gap 1.13 eV, as in HSE06. That is also its band gap, to within 0.02 eV.", "The transition across r²SCAN's least direct gap is forbidden or nearly so: its Kane energy 2|p|²/m is under 0.01 eV. No transition at that point up to 3.0 eV higher has a mean Kane energy of 1 eV.", "Some polarisation reaches 1 per μm at 1.13 eV, and at 1.28 eV all of them do, a spread of 0.15 eV. By axis, it is first reached at 1.13 eV across c and 1.27 eV along c.", "Up to 8 eV, the mean ε₂, smoothed by 0.1 eV, has peaks of 6.5 at 1.6 eV and 5.8 at 5.3 eV.", "Light of 589 nm lies above the direct gap, so the index there is the real part of a complex one, which we haven't tested and which can change fast with the wavelength. The mean index doesn't rise from 656 nm to 486, where it is 2.06 and 1.67, so it has no Abbe number.", "Sunlight (AM1.5G) offers 44.1 mA/cm² above the band gap of 1.11 eV, of which a film 500 nm thick on a mirror, with no reflection at its front, absorbs 41.5. With only the radiative loss of a perfect absorber with that gap, a film's efficiency would be 31.1%. That is as uncertain as the absorption near the edge.", "The shift exceeds the gap that it corrects, so the strength of the absorption near the edge is uncertain. Where that absorption is strong, the index is uncertain too, even at long wavelengths. In a magnet one shift for all transitions is crude, and those within an ion's own shell, which colour many such crystals, are missing. Its magnetic order, with its orbitals, has less symmetry than the given structure, and so adds to any difference between polarisations. Domains, or warmth, would average that part out. With Pa and Np, spin–orbit coupling could lower the edge by anything from almost nothing to about 1.2 eV, and no value from this spectrum is corrected for that. If p, d or f levels of Pa and Np form a band edge, spin–orbit coupling mixes them, which can brighten a weak or forbidden transition, though not one that parity forbids, and can shrink the spread between polarisations. r²SCAN misplaces the f levels of Pa and Np, so the transitions from or to them are unreliable.", "The order of its spins splits polarisations that the given structure makes alike, so the spread of the onsets is unsure, and the birefringence may owe something to that order."]}, "run_times": {"this_property": ["HSE06 single point with band energies, 2 runs (24 atoms, 15 k-points, bands at 8 k-points, spin-polarised): 10 min each on 32 vCPUs (Intel Xeon).", "PBEsol+U single point, 2 runs (24 atoms, 12 k-points, spin-polarised): 54 s to 1.9 min each on 4 vCPUs (Intel Xeon).", "PBEsol+U search for the lowest filling of the orbitals (24 atoms, 12 k-points, spin-polarised, light settings): 4.7 min on 4 vCPUs (Intel Xeon).", "r²SCAN single point with independent-particle optics, 2 runs (24 atoms, 120 k-points, spin-polarised): 3.1 min (1 k-point for the optics, 124 empty bands) and 37 min (169 empty bands, k·p interpolation between the k-points) on 16 vCPUs (Intel Xeon).", "Together these used 22 vCPU-hours."]}}